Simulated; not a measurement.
{"series": "F on the dangling bonds in a stack of HfO₂/nitrided SiO₂ on Si(001)", "what_changes": "the site", "about": "These values are gathered from the members' own records, and the series may have further members that aren't given here. A pair of members is compared in the methods that have both. The methods disagree on it if two put it in opposite orders, each by more than any stated margin, and it's otherwise too close to tell if one is within that margin. Signs are counted likewise. A percentage is null where the mean size is within the margin. Agreement between methods doesn't show that they're right.", "quantities": [{"quantity": "the binding energy against the free atoms or radicals, in eV, with the Fermi level at mid-gap in Si", "methods_and_checks": ["Plane-wave PAW DFT, with waves that fade out about a cutoff of 510 eV and end at 561, the one k-point (¼, ¼, ¼) and 0.01 eV of Gaussian smearing. The meta-GGA r²SCAN and the screened hybrid HSE06 each relaxed all the atoms, at a fixed lattice. The learned potential PET-MAD proposed the forms. Each defect is in its lowest held charge, and a group such as OH is whole unless a note says otherwise. A layer's band edges are calculated apart, in the same functional on a k-mesh, and lined up by the potential at its inner atoms. They are the bulk material's, and lack a thin layer's confinement, though a monolayer's are those of the lone sheet. A crystal's have r²SCAN's shift from spin–orbit coupling, which nothing else has, and a glass's lie in the tails of its bands. Against 10 measured activation energies of H₂'s reaction with dangling bonds and of the H's loss, with zero-point terms, HSE06 was 0.35 eV off on average (16% of their size). That missed our marks, but beat predicting no change between like cases. The others' mean misses were: HISS 0.36 eV (17%), r²SCAN 0.39 eV (18%). At the Si and Ge of a channel, its barriers counted from H₂ in the gas were on average 0.33 eV too low (21%), and its energies to free an H atom 0.48 eV too high (18%). Some of the measured barriers count from H₂ dissolved in the oxide, which could move that first error by 0.1 eV (6%) either way. Those are all in Si, SiGe, SiC or SiO₂, and no other material's, passivant's or step's energy was checked. r²SCAN's anharmonic X–H stretches were on average 2.6% from 12 measured ones, some of them on free surfaces. That failed our check, as it did no better between like cases than predicting no change. Against 10 measured levels of dangling bonds at Si and SiC under SiO₂, HSE06 was 0.58 eV off on average (28% of the gap). That failed our check, as it did no better between like cases than predicting no change. On Si its +1/0 levels were on average 0.31 eV too low (28%), and its 0/−1 levels 0.13 eV too high (12%). On SiC those of a C adatom over a second-layer C, which may not be the measured centre, were 2.01 eV too high (62%). Against 46 measured levels of main-group defects in bulk crystals, placed in the middle of such stacks' channels, HSE06 gave a value for 43, and was 0.13 eV off on average (7% of the gap). That missed our marks, but beat predicting no change between like cases. Against 24 measured levels of transition metals placed likewise, HSE06 was 0.18 eV off on average (13% of the gap). That passed our check. Against 9 measured levels in insulators, which are less surely assigned, HSE06 gave a value for 7, and was 0.54 eV off on average (8% of the insulator's calculated gap), mostly too low. That missed our marks, but beat predicting no change between like cases. Against 36 measured valence offsets at insulators, HSE06 was 0.73 eV off on average (36% of their size), mostly too low. That missed our marks, but beat predicting no change between like cases. HSE06's isotropic hyperfine couplings were a median of 22% from 9 measured ones. That missed our marks, but beat predicting no change between like cases."], "members": [{"member": "a dangling bond on Si, backed by two Si and one O, at H101, 0.4 Å into the Si from interface 1, the upper (001) face of Si under SiO₂", "note": "The stack was built round an H atom at this site, so a larger passivant may have less room than one that was there as the insulator grew.", "HSE06": 6.11, "HISS": 6.24, "r²SCAN": 6.25}, {"member": "a dangling bond on Si, backed by two Si and one O, at H116, 0.4 Å into the Si from interface 4, the lower (001) face of Si under SiO₂", "note": "The stack was built round an H atom at this site, so a larger passivant may have less room than one that was there as the insulator grew.", "HSE06": 6.19, "HISS": 6.31, "r²SCAN": 6.32}], "agreement": {"margin": 0.05, "all methods": {"on_each_member's_sign": {"agree": 2, "disagree": 0}, "on_each_pair's_order": {"agree": 1, "disagree": 0}}, "HISS against HSE06": {"on_each_member's_sign": {"agree": 2, "disagree": 0}, "on_each_pair's_order": {"agree": 1, "disagree": 0}, "mean_difference": 0.125, "mean_absolute_difference_as_percent_of_the_mean_size": 2.0, "mean_absolute_difference_in_changes_between_members_as_percent_of_their_mean_size": 12.5}, "r²SCAN against HSE06": {"on_each_member's_sign": {"agree": 2, "disagree": 0}, "on_each_pair's_order": {"agree": 1, "disagree": 0}, "mean_difference": 0.135, "mean_absolute_difference_as_percent_of_the_mean_size": 2.2, "mean_absolute_difference_in_changes_between_members_as_percent_of_their_mean_size": 12.5}}}, {"quantity": "the energy that passivation takes up, in eV, with atoms exchanged with their elements and the Fermi level at mid-gap in Si", "methods_and_checks": ["Plane-wave PAW DFT, with waves that fade out about a cutoff of 510 eV and end at 561, the one k-point (¼, ¼, ¼) and 0.01 eV of Gaussian smearing. The meta-GGA r²SCAN and the screened hybrid HSE06 each relaxed all the atoms, at a fixed lattice. The learned potential PET-MAD proposed the forms. Each defect is in its lowest held charge, and a group such as OH is whole unless a note says otherwise. A layer's band edges are calculated apart, in the same functional on a k-mesh, and lined up by the potential at its inner atoms. They are the bulk material's, and lack a thin layer's confinement, though a monolayer's are those of the lone sheet. A crystal's have r²SCAN's shift from spin–orbit coupling, which nothing else has, and a glass's lie in the tails of its bands. Against 10 measured activation energies of H₂'s reaction with dangling bonds and of the H's loss, with zero-point terms, HSE06 was 0.35 eV off on average (16% of their size). That missed our marks, but beat predicting no change between like cases. The others' mean misses were: HISS 0.36 eV (17%), r²SCAN 0.39 eV (18%). At the Si and Ge of a channel, its barriers counted from H₂ in the gas were on average 0.33 eV too low (21%), and its energies to free an H atom 0.48 eV too high (18%). Some of the measured barriers count from H₂ dissolved in the oxide, which could move that first error by 0.1 eV (6%) either way. Those are all in Si, SiGe, SiC or SiO₂, and no other material's, passivant's or step's energy was checked. r²SCAN's anharmonic X–H stretches were on average 2.6% from 12 measured ones, some of them on free surfaces. That failed our check, as it did no better between like cases than predicting no change. Against 10 measured levels of dangling bonds at Si and SiC under SiO₂, HSE06 was 0.58 eV off on average (28% of the gap). That failed our check, as it did no better between like cases than predicting no change. On Si its +1/0 levels were on average 0.31 eV too low (28%), and its 0/−1 levels 0.13 eV too high (12%). On SiC those of a C adatom over a second-layer C, which may not be the measured centre, were 2.01 eV too high (62%). Against 46 measured levels of main-group defects in bulk crystals, placed in the middle of such stacks' channels, HSE06 gave a value for 43, and was 0.13 eV off on average (7% of the gap). That missed our marks, but beat predicting no change between like cases. Against 24 measured levels of transition metals placed likewise, HSE06 was 0.18 eV off on average (13% of the gap). That passed our check. Against 9 measured levels in insulators, which are less surely assigned, HSE06 gave a value for 7, and was 0.54 eV off on average (8% of the insulator's calculated gap), mostly too low. That missed our marks, but beat predicting no change between like cases. Against 36 measured valence offsets at insulators, HSE06 was 0.73 eV off on average (36% of their size), mostly too low. That missed our marks, but beat predicting no change between like cases. HSE06's isotropic hyperfine couplings were a median of 22% from 9 measured ones. That missed our marks, but beat predicting no change between like cases."], "members": [{"member": "a dangling bond on Si, backed by two Si and one O, at H101, 0.4 Å into the Si from interface 1, the upper (001) face of Si under SiO₂", "note": "The stack was built round an H atom at this site, so a larger passivant may have less room than one that was there as the insulator grew.", "HSE06": -5.33, "HISS": -5.59, "r²SCAN": -5.4}, {"member": "a dangling bond on Si, backed by two Si and one O, at H116, 0.4 Å into the Si from interface 4, the lower (001) face of Si under SiO₂", "note": "The stack was built round an H atom at this site, so a larger passivant may have less room than one that was there as the insulator grew.", "HSE06": -5.41, "HISS": -5.66, "r²SCAN": -5.47}], "agreement": {"margin": 0.05, "all methods": {"on_each_member's_sign": {"agree": 2, "disagree": 0}, "on_each_pair's_order": {"agree": 1, "disagree": 0}}, "HISS against HSE06": {"on_each_member's_sign": {"agree": 2, "disagree": 0}, "on_each_pair's_order": {"agree": 1, "disagree": 0}, "mean_difference": -0.255, "mean_absolute_difference_as_percent_of_the_mean_size": 4.7, "mean_absolute_difference_in_changes_between_members_as_percent_of_their_mean_size": 12.5}, "r²SCAN against HSE06": {"on_each_member's_sign": {"agree": 2, "disagree": 0}, "on_each_pair's_order": {"agree": 1, "disagree": 0}, "mean_difference": -0.065, "mean_absolute_difference_as_percent_of_the_mean_size": 1.2, "mean_absolute_difference_in_changes_between_members_as_percent_of_their_mean_size": 12.5}}}]}